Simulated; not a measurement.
{"material": "Zn on GaN(0001)", "family": "contacts to nitride semiconductors", "design": {"semiconductor": "GaN", "face": "(0001)", "contact": "Zn"}, "name": "Zn on GaN(0001)", "semiconductor": "GaN", "semiconductor_face": "(0001)", "contact": "Zn", "contact_structure": "hcp", "contact_space_group": "P6_3/mmc", "spin": "none, so any magnetic order is left out", "terminating_element": null, "segregated_element": null, "method": "Periodic cells of alternating semiconductor and contact, each with two interfaces and its own orientation of the contact, which takes the strain. The learned potential PET-MAD chose each cell's endings and arrangement. Our DFT code then relaxed all but the semiconductor's middle in r²SCAN (PAW, 480 eV). A barrier joins r²SCAN's Fermi level to the bulk's HSE06 band edges through the electrostatic potential in that middle, with spin–orbit coupling in the valence edge. It is the named face's, and the interface energy is the mean of that face's and the opposite one's. The interface energy is against the bulk semiconductor and the strained contact, whose strain energy is the learned potential's, at the chemical potentials given, which are in the middle of any range that is left free, and against the pure element for any added atoms. That with no reservoir has each cell at the potentials that favour it least, of those that the two crystals allow. A relaxation has settled once its forces are under 0.12 eV/Å and the next step promises under 0.03 eV, or once they are under 0.35 eV/Å and two steps have gained under 0.03 eV.", "check_against_measurements": {"summary": "This method failed its comparison with measurements on such contacts. Against published electron barriers of 13 contacts on GaN and AlN, it was 1.16 eV off (root mean square), though studies of n-type and p-type layers differ by more than that among themselves. Within one study, the difference between two contacts was 1.00 eV off, which is worse than the 0.42 eV of predicting none. AlGaN₂, BN, most compounds and interface energies are unchecked. That comparison came before the search was made to favour stoichiometric faces, and a rerun of most of its cases was still worse than predicting none. The calculated gaps of GaN and AlN are 3.15 and 5.61 eV, against a measured 3.43 (Liu et al., MRS Proceedings) and 6.02 (Physical Review B 82, 075208, 2010). So these values are this method's, and aren't known to be a real contact's.", "properties": {}}, "notes": ["on this polar face the barrier is rough, as the potential's slope in the semiconductor's middle is followed in a straight line to the face", "every interface is clean and at 0 K; the search lets the outer 3 to 4 Å of each crystal mix, which for a reactive metal can take up most or all of the contact, as that may be only 11 Å thick", "the search is short and can miss the lowest arrangement, and the barriers have no image lowering or band bending", "the k-mesh is shifted to leave out the zone's centre, so states at a band's very edge aren't sampled; a negative barrier means that the Fermi level lies in the band, and its size is rough", "VASP supplied the band edges' small steps from the k-mesh to the true extrema, and the spin–orbit shift", "in choosing the cells, any more or less N than a stoichiometric face has was priced at whichever end of the semiconductor's range of chemical potentials favours it least", "the search could add or remove outer atoms, so the element that meets the contact needn't be the one that usually ends this face"], "caution": "Some of these results are doubtful; see the notes after them.", "electron_barrier_eV": 0.95, "hole_barrier_eV": 2.21, "hse06_band_gap_eV": 3.15, "interface_energy_J_per_m2": 1.16, "interface_energy_with_no_reservoir_J_per_m2": 1.16, "values_are": "means over the cells", "cells_without_a_result": 0, "barrier_standard_error_eV": 0.16, "barrier_standard_error_is": "from the 0.27 eV by which such a contact's cells usually scatter", "chemical_potentials_against_the_elements_eV": {"Ga": -0.65, "N": -0.65, "Zn": 0.0}, "cells": [{"contact_face": "(0001)", "contact_strains_percent": [7.0, 7.0], "area_angstrom2": 61.6, "formula": "Ga63N63Zn70", "electron_barrier_eV": 1.22, "hole_barrier_eV": 1.93, "interface_energy_J_per_m2": 1.2, "rough_electron_barrier_at_the_opposite_face_eV": 1.58, "k_mesh": [4, 4, 1], "largest_force_eV_per_angstrom": 0.118, "relaxation_settled": true, "thickest_mixed_layer_angstrom": 0.0, "contact_atoms": 70, "contact_atoms_over_3.6_angstrom_from_the_semiconductors": 54, "structure_from_the_learned_potential": {"lattice_angstrom": [[-1.594, 8.284, 0.0], [-6.377, -5.523, 0.0], [2.686, 5.192, 40.254]], "species": ["Zn", "Zn", "Zn", "Zn", "Zn", "Zn", "Zn", "Zn", "Zn", "Zn", "Zn", "Zn", "Zn", "Zn", "Zn", "Zn", "N", "N", "N", "N", "N", "N", "N", "Ga", "Ga", "Ga", "Ga", "Ga", "Ga", "Ga", "N", "N", "N", "N", "N", "N", "N", "Ga", "Ga", "Ga", "Ga", "Ga", "Ga", "Ga", "N", "N", "N", "N", "N", "N", "N", "Ga", "Ga", "Ga", "Ga", "Ga", "Ga", "Ga", "N", "N", "N", "N", "N", "N", "N", "Ga", "Ga", "Ga", "Ga", "Ga", "Ga", "Ga", "N", "N", "N", "N", "N", "N", "N", "Ga", "Ga", "Ga", "Ga", "Ga", "Ga", "Ga", "N", "N", "N", "N", "N", "N", "N", "Ga", "Ga", "Ga", "Ga", "Ga", "Ga", "Ga", "N", "N", "N", "N", "N", "N", "N", "Ga", "Ga", "Ga", "Ga", "Ga", "Ga", "Ga", "N", "N", "N", "N", "N", "N", "N", "Ga", "Ga", "Ga", "Ga", "Ga", "Ga", "Ga", "N", "N", "N", "N", "N", "N", "N", "Ga", "Ga", "Ga", "Ga", "Ga", "Ga", "Ga", "Zn", "Zn", "Zn", "Zn", "Zn", "Zn", "Zn", "Zn", "Zn", "Zn", "Zn", "Zn", "Zn", "Zn", "Zn", "Zn", "Zn", "Zn", "Zn", "Zn", "Zn", "Zn", "Zn", "Zn", "Zn", "Zn", "Zn", "Zn", "Zn", "Zn", "Zn", "Zn", "Zn", "Zn", "Zn", "Zn", "Zn", "Zn", "Zn", "Zn", "Zn", "Zn", "Zn", "Zn", "Zn", "Zn", "Zn", "Zn", "Zn", "Zn", "Zn", "Zn", "Zn", "Zn"], "cartesian_positions_angstrom": [[-1.737, 5.081, -14.438], [-4.298, 4.488, -14.437], [-1.936, -1.284, -14.439], [-3.664, 1.92, -14.411], [-6.201, 1.387, -14.409], [-4.474, -0.547, -14.409], [-6.329, -2.222, -14.465], [-1.287, 1.15, -14.463], [-5.136, -4.452, -14.458], [-1.587, 7.963, -12.687], [-1.868, 2.92, -12.689], [-4.513, -2.604, -12.688], [-5.006, 2.925, -12.57], [-6.404, -0.279, -12.569], [-2.932, 0.114, -12.57], [-3.19, 5.526, -12.47], [-1.59, 8.253, -10.732], [-1.618, 2.778, -10.733], [-4.752, -2.744, -10.731], [-4.81, 2.773, -10.654], [-6.367, -0.032, -10.654], [-3.16, 0.023, -10.654], [-3.185, 5.524, -10.571], [-6.373, -3.681, -10.155], [-6.386, 1.821, -10.051], [-3.196, 1.864, -10.051], [-4.754, -0.92, -10.051], [-4.8, 4.606, -10.01], [-1.577, -0.902, -10.01], [-1.582, 4.583, -10.01], [-6.374, -3.681, -8.163], [-6.378, 1.836, -8.099], [-3.189, 1.847, -8.1], [-4.774, -0.92, -8.1], [-4.788, 4.604, -8.073], [-1.587, -0.913, -8.073], [-1.589, 4.595, -8.073], [-6.367, -5.508, -7.465], [-4.796, -2.761, -7.465], [-1.584, 2.75, -7.465], [-4.784, 2.759, -7.454], [-6.37, -0.001, -7.454], [-3.187, 0.006, -7.454], [-3.186, 5.524, -7.449], [-4.787, -2.761, -5.513], [-6.374, 0.0, -5.505], [-3.188, 0.001, -5.505], [-4.782, 2.76, -5.505], [0.004, 0.005, -5.513], [-1.59, 2.756, -5.513], [-3.187, 5.523, -5.501], [-6.375, -3.681, -4.865], [-1.592, 4.6, -4.87], [-4.781, -0.92, -4.868], [-6.376, 1.842, -4.868], [-1.59, -0.918, -4.87], [-3.186, 1.842, -4.868], [-4.784, 4.604, -4.87], [-6.377, -3.682, -2.917], [-1.594, 4.602, -2.917], [-4.783, -0.92, -2.917], [-6.377, 1.841, -2.917], [-1.594, -0.92, -2.917], [-3.188, 1.841, -2.917], [-4.783, 4.602, -2.917], [-4.783, -2.761, -2.277], [-6.377, 0.0, -2.277], [-3.188, 0.0, -2.277], [-4.783, 2.761, -2.277], [0.0, 0.0, -2.277], [-1.594, 2.761, -2.277], [-3.188, 5.522, -2.277], [-4.783, -2.761, -0.32], [-6.377, 0.0, -0.32], [-3.188, 0.0, -0.32], [-4.783, 2.761, -0.32], [0.0, 0.0, -0.32], [-1.594, 2.761, -0.32], [-3.188, 5.522, -0.32], [-6.377, -3.682, 0.32], [-1.594, 4.602, 0.32], [-4.783, -0.92, 0.32], [-6.377, 1.841, 0.32], [-1.594, -0.92, 0.32], [-3.188, 1.841, 0.32], [-4.783, 4.602, 0.32], [-6.377, -3.682, 2.277], [-1.594, 4.602, 2.277], [-4.783, -0.92, 2.277], [-6.377, 1.841, 2.277], [-1.594, -0.92, 2.277], [-3.188, 1.841, 2.277], [-4.783, 4.602, 2.277], [-4.783, -2.761, 2.917], [-6.377, 0.0, 2.917], [-3.188, 0.0, 2.917], [-4.783, 2.761, 2.917], [0.0, 0.0, 2.917], [-1.594, 2.761, 2.917], [-3.188, 5.522, 2.917], [-4.783, -2.762, 4.876], [-6.378, -0.001, 4.875], [-3.188, -0.001, 4.876], [-4.784, 2.76, 4.875], [-0.002, -0.002, 4.876], [-1.595, 2.76, 4.876], [-3.19, 5.523, 4.876], [-6.377, -3.683, 5.503], [-1.595, 4.602, 5.503], [-4.783, -0.92, 5.503], [-6.378, 1.841, 5.504], [-1.595, -0.921, 5.507], [-3.189, 1.84, 5.504], [-4.783, 4.602, 5.504], [-3.191, 1.838, 7.466], [-6.379, 1.84, 7.466], [-4.783, 4.601, 7.466], [-6.376, -3.684, 7.464], [-4.785, -0.919, 7.464], [-1.598, 4.6, 7.464], [-1.596, -0.922, 7.474], [-1.595, 2.758, 8.089], [-4.783, -2.759, 8.09], [-6.382, -0.001, 8.091], [-3.19, 5.52, 8.095], [-7.97, 2.762, 8.095], [-3.193, 0.0, 8.095], [-4.784, 2.76, 8.093], [-4.782, -2.756, 10.047], [-1.596, 2.751, 10.046], [-6.389, -0.002, 10.048], [-4.787, 2.759, 10.055], [-3.195, -0.001, 10.066], [-7.972, 2.76, 10.066], [-3.192, 5.518, 10.067], [-6.367, -3.677, 10.714], [-1.6, 4.583, 10.716], [-4.799, -0.913, 10.718], [-1.598, -0.922, 10.714], [-4.792, 4.6, 10.722], [-3.191, 1.841, 10.722], [-6.378, 1.834, 10.724], [-3.836, 5.924, 13.094], [-2.459, 0.352, 13.094], [-1.587, 7.484, 13.097], [-5.433, 1.213, 13.121], [-3.104, 2.922, 13.126], [-5.752, 4.11, 13.13], [-6.69, -3.437, 13.228], [-4.817, -1.345, 13.232], [-1.205, 4.746, 13.231], [-3.801, 1.424, 15.256], [-6.354, 2.569, 15.263], [-4.106, 4.226, 15.262], [-1.015, 0.563, 15.293], [-3.148, -1.222, 15.297], [-2.138, 6.127, 15.294], [-5.96, -0.259, 15.297], [-1.567, 3.206, 15.3], [-5.176, -3.008, 15.302], [-0.473, 2.121, 17.394], [-2.646, 0.282, 17.388], [-1.563, 7.66, 17.39], [-4.764, -1.523, 17.392], [-3.688, 5.788, 17.392], [-1.065, 4.866, 17.389], [-5.79, 3.991, 17.397], [-3.159, 3.003, 17.391], [-5.332, 1.226, 17.391], [-1.554, 3.375, 19.493], [-3.697, 1.507, 19.466], [-1.053, 0.615, 19.473], [-5.794, -0.343, 19.483], [-3.152, -1.28, 19.482], [-2.096, 6.114, 19.48], [-5.296, -3.095, 19.5], [-4.24, 4.254, 19.477], [-6.38, 2.432, 19.485], [-0.529, 2.15, 21.59], [-2.635, 0.256, 21.542], [-1.596, 7.656, 21.566], [-4.723, -1.57, 21.588], [-3.689, 5.778, 21.569], [-1.012, 4.903, 21.572], [-5.842, 3.934, 21.585], [-3.147, 3.057, 21.542], [-5.302, 1.211, 21.54], [-1.594, 3.29, 23.723], [-3.691, 1.506, 23.574], [-1.02, 0.539, 23.642], [-5.867, -0.325, 23.641], [-3.204, -1.208, 23.726], [-2.097, 6.112, 23.639], [-5.29, -3.097, 23.657], [-4.197, 4.306, 23.638], [-6.284, 2.433, 23.718]]}, "structure_relaxed_in_r2scan": {"lattice_angstrom": [[-1.594, 8.284, 0.0], [-6.377, -5.523, 0.0], [2.707, 5.218, 40.331]], "species": ["Zn", "Zn", "Zn", "Zn", "Zn", "Zn", "Zn", "Zn", "Zn", "Zn", "Zn", "Zn", "Zn", "Zn", "Zn", "Zn", "N", "N", "N", "N", "N", "N", "N", "Ga", "Ga", "Ga", "Ga", "Ga", "Ga", "Ga", "N", "N", "N", "N", "N", "N", "N", "Ga", "Ga", "Ga", "Ga", "Ga", "Ga", "Ga", "N", "N", "N", "N", "N", "N", "N", "Ga", "Ga", "Ga", "Ga", "Ga", "Ga", "Ga", "N", "N", "N", "N", "N", "N", "N", "Ga", "Ga", "Ga", "Ga", "Ga", "Ga", "Ga", "N", "N", "N", "N", "N", "N", "N", "Ga", "Ga", "Ga", "Ga", "Ga", "Ga", "Ga", "N", "N", "N", "N", "N", "N", "N", "Ga", "Ga", "Ga", "Ga", "Ga", "Ga", "Ga", "N", "N", "N", "N", "N", "N", "N", "Ga", "Ga", "Ga", "Ga", "Ga", "Ga", "Ga", "N", "N", "N", "N", "N", "N", "N", "Ga", "Ga", "Ga", "Ga", "Ga", "Ga", "Ga", "N", "N", "N", "N", "N", "N", "N", "Ga", "Ga", "Ga", "Ga", "Ga", "Ga", "Ga", "Zn", "Zn", "Zn", "Zn", "Zn", "Zn", "Zn", "Zn", "Zn", "Zn", "Zn", "Zn", "Zn", "Zn", "Zn", "Zn", "Zn", "Zn", "Zn", "Zn", "Zn", "Zn", "Zn", "Zn", "Zn", "Zn", "Zn", "Zn", "Zn", "Zn", "Zn", "Zn", "Zn", "Zn", "Zn", "Zn", "Zn", "Zn", "Zn", "Zn", "Zn", "Zn", "Zn", "Zn", "Zn", "Zn", "Zn", "Zn", "Zn", "Zn", "Zn", "Zn", "Zn", "Zn"], "cartesian_positions_angstrom": [[-1.725, 5.094, -14.44], [-4.295, 4.467, -14.432], [-1.918, -1.286, -14.435], [-3.659, 1.916, -14.368], [-6.181, 1.397, -14.389], [-4.468, -0.569, -14.397], [-6.332, -2.22, -14.442], [-1.305, 1.158, -14.42], [-5.161, -4.46, -14.422], [-1.607, 7.925, -12.686], [-1.887, 2.952, -12.685], [-4.488, -2.617, -12.685], [-5.017, 2.937, -12.568], [-6.398, -0.268, -12.568], [-2.918, 0.11, -12.564], [-3.189, 5.523, -12.471], [-1.592, 8.248, -10.729], [-1.622, 2.778, -10.731], [-4.755, -2.744, -10.728], [-4.813, 2.774, -10.654], [-6.369, -0.032, -10.654], [-3.162, 0.02, -10.654], [-3.188, 5.522, -10.57], [-6.377, -3.684, -10.173], [-6.388, 1.822, -10.057], [-3.199, 1.863, -10.059], [-4.758, -0.922, -10.057], [-4.803, 4.605, -10.014], [-1.58, -0.905, -10.013], [-1.586, 4.583, -10.015], [-6.377, -3.682, -8.162], [-6.379, 1.834, -8.094], [-3.193, 1.847, -8.096], [-4.775, -0.919, -8.095], [-4.79, 4.603, -8.066], [-1.59, -0.914, -8.066], [-1.591, 4.596, -8.067], [-6.369, -5.509, -7.472], [-4.798, -2.762, -7.472], [-1.586, 2.748, -7.472], [-4.786, 2.758, -7.458], [-6.371, -0.002, -7.458], [-3.188, 0.006, -7.458], [-3.188, 5.522, -7.452], [-4.788, -2.761, -5.51], [-6.375, -0.0, -5.502], [-3.189, 0.001, -5.502], [-4.783, 2.76, -5.502], [0.004, 0.005, -5.51], [-1.591, 2.756, -5.511], [-3.188, 5.522, -5.497], [-6.377, -3.682, -4.87], [-1.593, 4.599, -4.875], [-4.782, -0.921, -4.873], [-6.377, 1.841, -4.873], [-1.592, -0.918, -4.875], [-3.188, 1.841, -4.873], [-4.786, 4.603, -4.875], [-6.377, -3.682, -2.917], [-1.594, 4.602, -2.917], [-4.783, -0.92, -2.917], [-6.377, 1.841, -2.917], [-1.594, -0.92, -2.917], [-3.188, 1.841, -2.917], [-4.783, 4.602, -2.917], [-4.783, -2.761, -2.277], [-6.377, 0.0, -2.277], [-3.188, 0.0, -2.277], [-4.783, 2.761, -2.277], [0.0, 0.0, -2.277], [-1.594, 2.761, -2.277], [-3.188, 5.522, -2.277], [-4.783, -2.761, -0.32], [-6.377, 0.0, -0.32], [-3.188, 0.0, -0.32], [-4.783, 2.761, -0.32], [0.0, 0.0, -0.32], [-1.594, 2.761, -0.32], [-3.188, 5.522, -0.32], [-6.377, -3.682, 0.32], [-1.594, 4.602, 0.32], [-4.783, -0.92, 0.32], [-6.377, 1.841, 0.32], [-1.594, -0.92, 0.32], [-3.188, 1.841, 0.32], [-4.783, 4.602, 0.32], [-6.377, -3.682, 2.277], [-1.594, 4.602, 2.277], [-4.783, -0.92, 2.277], [-6.377, 1.841, 2.277], [-1.594, -0.92, 2.277], [-3.188, 1.841, 2.277], [-4.783, 4.602, 2.277], [-4.783, -2.761, 2.917], [-6.377, 0.0, 2.917], [-3.188, 0.0, 2.917], [-4.783, 2.761, 2.917], [0.0, 0.0, 2.917], [-1.594, 2.761, 2.917], [-3.188, 5.522, 2.917], [-4.783, -2.763, 4.867], [-6.378, -0.001, 4.868], [-3.187, -0.002, 4.868], [-4.783, 2.76, 4.868], [-0.002, -0.003, 4.868], [-1.595, 2.76, 4.868], [-3.19, 5.523, 4.868], [-6.377, -3.685, 5.502], [-1.597, 4.601, 5.502], [-4.782, -0.921, 5.502], [-6.378, 1.84, 5.504], [-1.595, -0.922, 5.51], [-3.19, 1.839, 5.504], [-4.782, 4.6, 5.504], [-3.19, 1.836, 7.454], [-6.379, 1.839, 7.454], [-4.782, 4.599, 7.452], [-6.378, -3.689, 7.449], [-4.782, -0.922, 7.449], [-1.599, 4.6, 7.45], [-1.596, -0.923, 7.465], [-1.592, 2.758, 8.086], [-4.785, -2.764, 8.084], [-6.379, -0.006, 8.086], [-3.191, 5.516, 8.098], [-7.969, 2.758, 8.099], [-3.194, -0.001, 8.098], [-4.783, 2.758, 8.09], [-4.791, -2.763, 10.019], [-1.588, 2.757, 10.023], [-6.383, -0.013, 10.022], [-4.785, 2.756, 10.042], [-3.198, 0.003, 10.058], [-7.965, 2.751, 10.058], [-3.201, 5.514, 10.056], [-6.373, -3.676, 10.731], [-1.597, 4.589, 10.733], [-4.803, -0.931, 10.73], [-1.601, -0.923, 10.716], [-4.813, 4.601, 10.721], [-3.177, 1.856, 10.716], [-6.368, 1.812, 10.717], [-3.822, 5.915, 13.082], [-2.497, 0.324, 13.1], [-1.6, 7.541, 13.099], [-5.462, 1.238, 13.124], [-3.084, 2.881, 13.121], [-5.734, 4.093, 13.115], [-6.7, -3.477, 13.198], [-4.823, -1.348, 13.197], [-1.212, 4.774, 13.185], [-3.834, 1.451, 15.229], [-6.36, 2.576, 15.248], [-4.109, 4.232, 15.227], [-1.005, 0.556, 15.269], [-3.143, -1.197, 15.263], [-2.148, 6.124, 15.269], [-5.972, -0.247, 15.261], [-1.567, 3.226, 15.254], [-5.156, -3.002, 15.263], [-0.498, 2.118, 17.365], [-2.628, 0.294, 17.384], [-1.558, 7.632, 17.393], [-4.764, -1.52, 17.366], [-3.695, 5.788, 17.383], [-1.076, 4.861, 17.365], [-5.786, 3.988, 17.378], [-3.184, 3.016, 17.368], [-5.321, 1.227, 17.378], [-1.553, 3.397, 19.496], [-3.68, 1.515, 19.503], [-1.042, 0.621, 19.511], [-5.785, -0.342, 19.504], [-3.157, -1.277, 19.503], [-2.089, 6.117, 19.511], [-5.304, -3.094, 19.496], [-4.246, 4.264, 19.511], [-6.367, 2.427, 19.505], [-0.509, 2.174, 21.638], [-2.652, 0.259, 21.602], [-1.612, 7.657, 21.636], [-4.73, -1.586, 21.645], [-3.686, 5.763, 21.629], [-1.0, 4.91, 21.638], [-5.87, 3.946, 21.628], [-3.117, 3.041, 21.609], [-5.286, 1.22, 21.609], [-1.565, 3.288, 23.802], [-3.701, 1.512, 23.673], [-1.042, 0.518, 23.733], [-5.863, -0.277, 23.725], [-3.207, -1.226, 23.813], [-2.075, 6.101, 23.735], [-5.278, -3.093, 23.742], [-4.168, 4.295, 23.702], [-6.297, 2.468, 23.791]]}}, {"contact_face": "(10-10)", "contact_strains_percent": [5.1, -0.1], "area_angstrom2": 26.4, "formula": "Ga27N27Zn23", "electron_barrier_eV": 0.82, "hole_barrier_eV": 2.33, "interface_energy_J_per_m2": 1.09, "rough_electron_barrier_at_the_opposite_face_eV": 1.16, "k_mesh": [6, 6, 1], "largest_force_eV_per_angstrom": 0.093, "relaxation_settled": true, "thickest_mixed_layer_angstrom": 0.0, "contact_atoms": 23, "contact_atoms_over_3.6_angstrom_from_the_semiconductors": 16, "structure_from_the_learned_potential": {"lattice_angstrom": [[0.0, 5.523, 0.0], [-4.783, -2.761, 0.0], [0.515, 1.859, 36.369]], "species": ["Zn", "Zn", "Zn", "Zn", "Zn", "Zn", "Zn", "N", "N", "N", "Ga", "Ga", "Ga", "N", "N", "N", "Ga", "Ga", "Ga", "N", "N", "N", "Ga", "Ga", "Ga", "N", "N", "N", "Ga", "Ga", "Ga", "N", "N", "N", "Ga", "Ga", "Ga", "N", "N", "N", "Ga", "Ga", "Ga", "N", "N", "N", "Ga", "Ga", "Ga", "N", "N", "N", "Ga", "Ga", "Ga", "N", "N", "N", "Ga", "Ga", "Ga", "Zn", "Zn", "Zn", "Zn", "Zn", "Zn", "Zn", "Zn", "Zn", "Zn", "Zn", "Zn", "Zn", "Zn", "Zn", "Zn"], "cartesian_positions_angstrom": [[-2.248, 2.711, -14.796], [-1.955, -0.041, -14.637], [-4.449, -1.331, -14.579], [-4.47, 1.267, -14.562], [-1.394, 2.776, -12.6], [-3.3, -0.01, -12.604], [-0.115, 0.0, -12.606], [-1.577, 2.763, -10.679], [-3.189, -0.003, -10.681], [-0.002, 0.003, -10.68], [-3.181, 1.845, -10.065], [-1.594, 4.604, -10.044], [0.007, 1.838, -10.027], [-3.184, 1.843, -8.113], [-1.593, 4.604, -8.101], [0.004, 1.84, -8.09], [-4.778, 2.758, -7.457], [-3.185, 0.005, -7.457], [-1.594, 2.763, -7.457], [-3.186, 0.002, -5.509], [0.002, -0.001, -5.509], [-1.594, 2.761, -5.509], [0.002, 1.842, -4.868], [-1.592, -0.92, -4.867], [-3.187, 1.842, -4.865], [0.0, 1.841, -2.917], [-1.594, -0.92, -2.917], [-3.188, 1.841, -2.917], [-3.188, 0.0, -2.277], [0.0, 0.0, -2.277], [-1.594, 2.761, -2.277], [-3.188, 0.0, -0.32], [0.0, 0.0, -0.32], [-1.594, 2.761, -0.32], [0.0, 1.841, 0.32], [-1.594, -0.92, 0.32], [-3.188, 1.841, 0.32], [0.0, 1.841, 2.277], [-1.594, -0.92, 2.277], [-3.188, 1.841, 2.277], [-3.188, 0.0, 2.917], [0.0, 0.0, 2.917], [-1.594, 2.761, 2.917], [-3.19, 0.0, 4.877], [-0.002, -0.002, 4.877], [-1.594, 2.761, 4.877], [-0.001, 1.84, 5.502], [-1.596, -0.921, 5.504], [-3.189, 1.841, 5.502], [-3.19, 1.839, 7.466], [-0.002, 1.84, 7.465], [-1.596, -0.921, 7.47], [-3.193, 0.0, 8.09], [-4.782, -2.76, 8.089], [-1.596, 2.758, 8.089], [-3.2, 0.001, 10.056], [-4.782, -2.759, 10.055], [-1.598, 2.751, 10.054], [-1.599, -0.923, 10.695], [-0.005, 1.838, 10.721], [-3.193, 1.839, 10.719], [-3.908, 3.216, 13.107], [-4.037, 0.496, 13.106], [-1.608, 1.758, 13.102], [-1.594, 4.589, 13.227], [-2.37, 3.186, 15.314], [-2.408, 0.44, 15.313], [-4.769, 1.838, 15.322], [-4.769, -0.947, 15.335], [-1.589, 1.816, 17.448], [-1.574, 4.578, 17.451], [-3.986, 0.43, 17.469], [-3.985, 3.201, 17.47], [-2.39, 3.166, 19.562], [-2.383, 0.462, 19.559], [-4.763, 1.813, 19.614], [-4.75, -0.948, 19.613]]}, "structure_relaxed_in_r2scan": {"lattice_angstrom": [[0.0, 5.523, 0.0], [-4.783, -2.761, 0.0], [0.568, 1.896, 36.347]], "species": ["Zn", "Zn", "Zn", "Zn", "Zn", "Zn", "Zn", "N", "N", "N", "Ga", "Ga", "Ga", "N", "N", "N", "Ga", "Ga", "Ga", "N", "N", "N", "Ga", "Ga", "Ga", "N", "N", "N", "Ga", "Ga", "Ga", "N", "N", "N", "Ga", "Ga", "Ga", "N", "N", "N", "Ga", "Ga", "Ga", "N", "N", "N", "Ga", "Ga", "Ga", "N", "N", "N", "Ga", "Ga", "Ga", "N", "N", "N", "Ga", "Ga", "Ga", "Zn", "Zn", "Zn", "Zn", "Zn", "Zn", "Zn", "Zn", "Zn", "Zn", "Zn", "Zn", "Zn", "Zn", "Zn", "Zn"], "cartesian_positions_angstrom": [[-2.297, 2.683, -14.751], [-1.992, -0.076, -14.613], [-4.499, -1.36, -14.578], [-4.512, 1.25, -14.549], [-1.283, 2.804, -12.606], [-3.309, 0.005, -12.592], [-0.157, -0.022, -12.6], [-1.57, 2.769, -10.687], [-3.189, 0.001, -10.668], [-0.004, 0.01, -10.674], [-3.178, 1.852, -10.08], [-1.592, 4.605, -10.046], [0.006, 1.842, -10.027], [-3.181, 1.848, -8.112], [-1.591, 4.605, -8.093], [0.005, 1.843, -8.082], [-4.775, 2.76, -7.46], [-3.183, 0.009, -7.461], [-1.593, 2.764, -7.457], [-3.185, 0.004, -5.508], [0.003, 0.001, -5.507], [-1.593, 2.763, -5.505], [0.003, 1.843, -4.871], [-1.592, -0.919, -4.87], [-3.186, 1.842, -4.868], [0.0, 1.841, -2.917], [-1.594, -0.92, -2.917], [-3.188, 1.841, -2.917], [-3.188, 0.0, -2.277], [0.0, 0.0, -2.277], [-1.594, 2.761, -2.277], [-3.188, 0.0, -0.32], [0.0, 0.0, -0.32], [-1.594, 2.761, -0.32], [0.0, 1.841, 0.32], [-1.594, -0.92, 0.32], [-3.188, 1.841, 0.32], [0.0, 1.841, 2.277], [-1.594, -0.92, 2.277], [-3.188, 1.841, 2.277], [-3.188, 0.0, 2.917], [0.0, 0.0, 2.917], [-1.594, 2.761, 2.917], [-3.192, -0.004, 4.874], [-0.003, -0.004, 4.874], [-1.597, 2.757, 4.874], [-0.003, 1.837, 5.506], [-1.598, -0.925, 5.506], [-3.192, 1.837, 5.505], [-3.195, 1.833, 7.462], [-0.007, 1.834, 7.464], [-1.6, -0.928, 7.464], [-3.195, -0.007, 8.094], [-4.788, -2.769, 8.093], [-1.602, 2.753, 8.094], [-3.202, -0.007, 10.052], [-4.794, -2.77, 10.051], [-1.609, 2.75, 10.053], [-1.608, -0.928, 10.744], [-0.014, 1.832, 10.709], [-3.204, 1.831, 10.734], [-3.928, 3.186, 13.117], [-4.002, 0.484, 13.13], [-1.591, 1.778, 13.115], [-1.597, 4.58, 13.211], [-2.369, 3.186, 15.325], [-2.398, 0.443, 15.315], [-4.77, 1.843, 15.324], [-4.765, -0.942, 15.386], [-1.595, 1.823, 17.455], [-1.572, 4.585, 17.459], [-3.981, 0.443, 17.458], [-3.972, 3.2, 17.467], [-2.39, 3.192, 19.563], [-2.375, 0.459, 19.552], [-4.757, 1.822, 19.597], [-4.769, -0.935, 19.583]]}}, {"contact_face": "(0001)", "contact_strains_percent": [5.1, 5.1], "area_angstrom2": 26.4, "formula": "Ga27N27Zn23", "electron_barrier_eV": 0.8, "hole_barrier_eV": 2.36, "interface_energy_J_per_m2": 1.19, "rough_electron_barrier_at_the_opposite_face_eV": 1.16, "k_mesh": [6, 6, 1], "largest_force_eV_per_angstrom": 0.103, "relaxation_settled": true, "thickest_mixed_layer_angstrom": 0.0, "contact_atoms": 23, "contact_atoms_over_3.6_angstrom_from_the_semiconductors": 16, "structure_from_the_learned_potential": {"lattice_angstrom": [[0.0, 5.523, 0.0], [-4.783, -2.761, 0.0], [0.024, -1.567, 36.365]], "species": ["Zn", "Zn", "Zn", "Zn", "Zn", "Zn", "Zn", "N", "N", "N", "Ga", "Ga", "Ga", "N", "N", "N", "Ga", "Ga", "Ga", "N", "N", "N", "Ga", "Ga", "Ga", "N", "N", "N", "Ga", "Ga", "Ga", "N", "N", "N", "Ga", "Ga", "Ga", "N", "N", "N", "Ga", "Ga", "Ga", "N", "N", "N", "Ga", "Ga", "Ga", "N", "N", "N", "Ga", "Ga", "Ga", "N", "N", "N", "Ga", "Ga", "Ga", "Zn", "Zn", "Zn", "Zn", "Zn", "Zn", "Zn", "Zn", "Zn", "Zn", "Zn", "Zn", "Zn", "Zn", "Zn", "Zn"], "cartesian_positions_angstrom": [[-0.024, 0.78, -14.768], [-2.345, -0.899, -14.634], [-2.504, 1.911, -14.634], [-0.027, 3.437, -14.543], [-3.229, 0.119, -12.613], [-0.003, 5.32, -12.605], [-1.539, 2.844, -12.604], [-4.779, 2.751, -10.684], [-3.185, 0.007, -10.683], [-1.59, 2.766, -10.679], [-4.777, -0.925, -10.062], [-1.596, -0.916, -10.042], [-3.18, 1.845, -10.039], [-4.779, -0.922, -8.112], [-1.594, -0.919, -8.1], [-3.185, 1.843, -8.098], [-1.588, 2.762, -7.459], [-3.188, 0.001, -7.458], [-4.781, -2.758, -7.458], [-3.188, -0.001, -5.51], [0.002, 0.002, -5.51], [-1.593, 2.761, -5.51], [0.001, 1.842, -4.867], [-1.592, -0.92, -4.868], [-3.187, 1.841, -4.869], [0.0, 1.841, -2.917], [-1.594, -0.92, -2.917], [-3.188, 1.841, -2.917], [-3.188, 0.0, -2.277], [0.0, 0.0, -2.277], [-1.594, 2.761, -2.277], [-3.188, 0.0, -0.32], [0.0, 0.0, -0.32], [-1.594, 2.761, -0.32], [0.0, 1.841, 0.32], [-1.594, -0.92, 0.32], [-3.188, 1.841, 0.32], [0.0, 1.841, 2.277], [-1.594, -0.92, 2.277], [-3.188, 1.841, 2.277], [-3.188, 0.0, 2.917], [0.0, 0.0, 2.917], [-1.594, 2.761, 2.917], [-3.19, -0.002, 4.877], [-0.001, 0.0, 4.877], [-1.596, 2.761, 4.877], [-0.002, 1.841, 5.505], [-1.595, -0.92, 5.503], [-3.19, 1.84, 5.502], [-3.191, 1.841, 7.465], [-1.598, -0.922, 7.466], [-0.002, 1.84, 7.47], [-3.189, 0.002, 8.089], [-0.003, 5.52, 8.089], [-1.599, 2.762, 8.089], [-1.606, 2.762, 10.054], [-0.005, 5.514, 10.054], [-3.189, 0.002, 10.054], [-0.005, 1.839, 10.697], [-3.194, 1.839, 10.719], [-1.6, -0.922, 10.716], [-2.34, 0.477, 13.1], [-2.458, 3.271, 13.103], [-0.048, 4.532, 13.1], [-0.014, 1.84, 13.231], [-3.197, -0.907, 15.324], [-0.801, 0.443, 15.316], [-0.833, 3.206, 15.318], [-3.21, 1.838, 15.314], [-2.407, 0.45, 17.449], [-0.013, 1.832, 17.471], [-2.411, 3.226, 17.46], [-0.024, 4.582, 17.447], [-3.196, 1.823, 19.54], [-0.809, 3.204, 19.601], [-3.215, -0.95, 19.62], [-0.836, 0.474, 19.568]]}, "structure_relaxed_in_r2scan": {"lattice_angstrom": [[0.0, 5.523, 0.0], [-4.783, -2.761, 0.0], [0.033, -1.565, 36.343]], "species": ["Zn", "Zn", "Zn", "Zn", "Zn", "Zn", "Zn", "N", "N", "N", "Ga", "Ga", "Ga", "N", "N", "N", "Ga", "Ga", "Ga", "N", "N", "N", "Ga", "Ga", "Ga", "N", "N", "N", "Ga", "Ga", "Ga", "N", "N", "N", "Ga", "Ga", "Ga", "N", "N", "N", "Ga", "Ga", "Ga", "N", "N", "N", "Ga", "Ga", "Ga", "N", "N", "N", "Ga", "Ga", "Ga", "N", "N", "N", "Ga", "Ga", "Ga", "Zn", "Zn", "Zn", "Zn", "Zn", "Zn", "Zn", "Zn", "Zn", "Zn", "Zn", "Zn", "Zn", "Zn", "Zn", "Zn"], "cartesian_positions_angstrom": [[-0.032, 0.78, -14.73], [-2.328, -0.884, -14.598], [-2.516, 1.911, -14.593], [-0.032, 3.408, -14.56], [-3.245, 0.173, -12.602], [-0.003, 5.231, -12.6], [-1.534, 2.879, -12.59], [-4.78, 2.749, -10.684], [-3.184, 0.009, -10.676], [-1.594, 2.767, -10.668], [-4.778, -0.925, -10.074], [-1.596, -0.914, -10.043], [-3.184, 1.845, -10.038], [-4.78, -0.923, -8.109], [-1.594, -0.919, -8.091], [-3.186, 1.843, -8.089], [-1.588, 2.76, -7.462], [-3.19, -0.001, -7.461], [-4.782, -2.758, -7.459], [-3.189, -0.001, -5.508], [0.001, 0.002, -5.507], [-1.592, 2.761, -5.508], [0.0, 1.841, -4.869], [-1.593, -0.92, -4.871], [-3.187, 1.841, -4.872], [0.0, 1.841, -2.917], [-1.594, -0.92, -2.917], [-3.188, 1.841, -2.917], [-3.188, 0.0, -2.277], [0.0, 0.0, -2.277], [-1.594, 2.761, -2.277], [-3.188, 0.0, -0.32], [0.0, 0.0, -0.32], [-1.594, 2.761, -0.32], [0.0, 1.841, 0.32], [-1.594, -0.92, 0.32], [-3.188, 1.841, 0.32], [0.0, 1.841, 2.277], [-1.594, -0.92, 2.277], [-3.188, 1.841, 2.277], [-3.188, 0.0, 2.917], [0.0, 0.0, 2.917], [-1.594, 2.761, 2.917], [-3.193, 0.001, 4.873], [-0.004, 0.002, 4.873], [-1.598, 2.763, 4.873], [-0.005, 1.843, 5.503], [-1.599, -0.918, 5.501], [-3.193, 1.842, 5.502], [-3.198, 1.846, 7.46], [-1.604, -0.916, 7.459], [-0.009, 1.845, 7.461], [-3.198, 0.004, 8.09], [-0.011, 5.526, 8.09], [-1.604, 2.767, 8.089], [-1.614, 2.773, 10.048], [-0.021, 5.531, 10.049], [-3.206, 0.011, 10.049], [-0.02, 1.852, 10.74], [-3.208, 1.853, 10.708], [-1.616, -0.911, 10.73], [-2.355, 0.425, 13.115], [-2.438, 3.233, 13.119], [-0.032, 4.552, 13.111], [-0.022, 1.833, 13.213], [-3.199, -0.921, 15.319], [-0.792, 0.433, 15.322], [-0.832, 3.208, 15.317], [-3.192, 1.821, 15.384], [-2.399, 0.438, 17.46], [-0.007, 1.82, 17.462], [-2.401, 3.225, 17.463], [-0.019, 4.57, 17.46], [-3.186, 1.82, 19.552], [-0.806, 3.198, 19.587], [-3.201, -0.943, 19.599], [-0.819, 0.456, 19.558]]}}], "notes_on_the_results": {"notes": ["in cell 2 the thin contact has sheared, changed its structure or lost its order, as most atoms in its middle have left its crystal's sites, and the interface energy includes what that gained", "the learned potential has this contact's own cell up to 12% from r²SCAN's, so its choice of cells, and the strain energy that the interface energy rests on, are less sure"]}, "run_times": ["structure search with the learned potential PET-MAD, 3 runs (77 to 196 atoms): 301 to 545 s each on 16 vCPUs (AMD EPYC, Intel Xeon).", "r²SCAN relaxation in our DFT code, 3 runs (77 to 196 atoms): 115 to 221 s each on 16 vCPUs (AMD EPYC, Intel Xeon).", "r²SCAN single point in our DFT code (196 atoms): 1,481 s on 60 vCPUs (Intel Xeon).", "r²SCAN single point in our DFT code, 2 runs (77 atoms): 103 to 104 s each on 16 vCPUs (AMD EPYC, Intel Xeon)."]}